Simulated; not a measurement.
{"formula": "C12H18Au2CuN6", "space_group": "P2_1", "property": "Mössbauer parameters", "of": {"nucleus": "197Au"}, "method": {"name": "r²SCAN+rVV10", "program": "dft", "known_error": "Those of linear gold(I) were 11 to 38% too small, and those of square-planar gold(III) up to 1.9 mm/s off, most of all where the measured one is near zero. These runs use the DFT code's usual PAW data, as the ground state did."}, "notes": ["The hyperfine field rests on the calculated magnetic order, leaves out its orbital and dipolar parts, which can be as large, and isn't given as a value. It has hardly been tested at this nucleus, and may be several times off.", "Spin–orbit coupling is left out, which can move the gradients at and beside Au. In our tests it moved some heavy elements' by next to nothing, and Bi's in Bi₂Se₃ by over half.", "The gradients are those of the magnetic state, whose order, uneven filling of the orbitals or slight distortion can give a site a gradient or an asymmetry that the structure's symmetry forbids.", "The line was fitted to shifts from −1.47 to +2.45 mm/s, so one outside that range may be further off.", "The remaining notes are on the crystal's structure and ground state.", "Without a U, the gap in r²SCAN+rVV10 of a compound with moments on an open d shell can be several times too narrow.", "r²SCAN+rVV10 can choose the wrong magnetic order, or give one to a crystal that really has none."], "caution": "The crystal's structure or ground state is in some doubt; see the notes after the results.", "structure": {"cell": {"a": 8.452, "b": 11.115, "c": 8.81, "beta": 100.93}, "sites": [["Cu", "2a", 0.0736, 0.0068, 0.176], ["Au", "2a", 0.4776, 0.5234, 0.1802], ["Au", "2a", 0.4989, 0.7701, 0.9696], ["C", "2a", 0.0588, 0.7319, 0.7239], ["C", "2a", 0.0489, 0.762, 0.3067], ["C", "2a", 0.1499, 0.4103, 0.641], ["C", "2a", 0.1961, 0.5402, 0.6824], ["C", "2a", 0.2472, 0.5284, 0.0845], ["C", "2a", 0.3009, 0.5909, 0.5746], ["C", "2a", 0.299, 0.017, 0.7011], ["C", "2a", 0.2954, 0.3306, 0.6358], ["C", "2a", 0.3227, 0.8489, 0.0503], ["C", "2a", 0.3229, 0.1905, 0.1055], ["C", "2a", 0.4073, 0.3847, 0.5369], ["C", "2a", 0.4519, 0.5134, 0.5868], ["N", "2a", 0.0422, 0.6039, 0.6827], ["N", "2a", 0.0514, 0.3661, 0.7524], ["N", "2a", 0.1113, 0.5295, 0.0279], ["N", "2a", 0.1745, 1.014, 0.6181], ["N", "2a", 0.222, 0.8978, 0.0988], ["N", "2a", 0.2181, 0.1396, 0.1451], ["H", "2a", 0.0295, 0.0926, 0.4241], ["H", "2a", 0.0224, 0.1924, 0.6502], ["H", "2a", 0.1324, 0.7803, 0.6551], ["H", "2a", 0.0695, 0.4111, 0.5277], ["H", "2a", 0.1017, 0.7234, 0.2146], ["H", "2a", 0.0601, 0.273, 0.2934], ["H", "2a", 0.1137, 0.7401, 0.8456], ["H", "2a", 0.1448, 0.7931, 0.3989], ["H", "2a", 0.1273, 0.3422, 0.8523], ["H", "2a", 0.234, 0.59, 0.4551], ["H", "2a", 0.2655, 0.5444, 0.8008], ["H", "2a", 0.2563, 0.2407, 0.5951], ["H", "2a", 0.3343, 0.684, 0.6056], ["H", "2a", 0.3486, 0.3835, 0.4145], ["H", "2a", 0.3628, 0.3195, 0.7548], ["H", "2a", 0.5329, 0.5523, 0.5172], ["H", "2a", 0.5172, 0.5134, 0.7066], ["H", "2a", 0.4846, 0.8289, 0.4533]], "relaxed_in": "r²SCAN+rVV10", "starting_structure": "a measured one from the Crystallography Open Database"}, "values": {"sites": {"Au1": {"isomer_shift_mm_per_s": null, "quadrupole_splitting_mm_per_s": -9.5, "Vzz_1e21_V_per_m2": -89.5, "asymmetry": 0.05, "Vzz_axis": "towards a neighbouring C", "contact_hyperfine_field_T": null}, "Au2": {"isomer_shift_mm_per_s": null, "quadrupole_splitting_mm_per_s": -9.43, "Vzz_1e21_V_per_m2": -88.5, "asymmetry": 0.17, "Vzz_axis": "towards a neighbouring C", "contact_hyperfine_field_T": null}}}, "ground_state": {"method": "r²SCAN+rVV10", "program": "dft", "energy_above_hull_meV_per_atom": 219, "magnetic_order": "antiferromagnetic", "kind_of_order_is_decided_in_this_method": false}, "notes_on_the_results": {"notes": ["The parameters are for atoms at rest. Velocities are for the γ ray of 77.3 keV. The splitting has the sign of eQVzz, for the ground level's tabulated quadrupole moment Q of +547 mb (Stone, IAEA, INDC(NDS)-0833, 2021). A site's number counts its element's sites in the structure's order.", "At Au1 the isomer shift comes out as +4.25 mm/s.", "At Au1 the calculation gives a contact hyperfine field of size 0.4 T.", "At Au2 the isomer shift comes out as +4.24 mm/s.", "At Au2 the calculation gives a contact hyperfine field of zero.", "By Löwdin's projections in the DFT code, Au1's d orbitals hold 9.50 electrons, and dxy + dx²−y² − (dxz + dyz)/2 − dz² is +0.38, with z along the axis of Vzz; Au2's d orbitals hold 9.49 electrons, and dxy + dx²−y² − (dxz + dyz)/2 − dz² is +0.38, with z along the axis of Vzz. These counts move charge from anions to cations, so they compare only between sites with like neighbours, and to about 0.03 electron. A positive imbalance makes Vzz more positive, but uneven p orbitals, which aren't counted, often outweigh it.", "The isomer shift is against a source in Pt, from the density at the nucleus by a straight line that is fitted to the measured shifts of 12 sites. It misses those by nearly a fifth of their range, so the shift isn't given as a value.", "The remaining notes are on the crystal's structure and ground state.", "Its volume ends 9% smaller and its cell's c ends 10% shorter than in the measured structure from which it began. The calculation leaves out thermal and zero-point expansion.", "The magnetic order is undecided, since the lowest states are too close to rank with confidence.", "The gap depends on the order: in r²SCAN+rVV10 and on the same k-points, another state, with a net moment of 1.0 μB per formula unit, has a gap that is 0.11 eV narrower."]}, "run_times": {"this_property": ["r²SCAN+rVV10 single point with electric field gradients (78 atoms, 60 k-points, spin-polarised): 1.8 min on 16 vCPUs (Intel Xeon).", "r²SCAN+rVV10 single point (78 atoms, 60 k-points, spin-polarised): 5.6 min on 16 vCPUs (AMD EPYC).", "Together these used 2.0 vCPU-hours."]}}